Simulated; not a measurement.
{"formula": "Y2Zn17", "space_group": "P6_3/mmc", "property": "orbital make-up of the electronic states", "method": {"name": "r²SCAN, with Löwdin's projections of the states", "program": "our DFT code", "known_error": "In our tests on 61 crystals, our DFT code and VASP agreed within 0.05 eV on a centre and 1 point on a share nine times in ten, but another choice of orbitals often changes a share by 10 to 60% of itself, and typically moves a centre by 0.1 eV, or by 0.3 for an early metal's d and 0.7 for a metal's p."}, "notes": ["Our DFT code projects the states on free atoms' orbitals, made orthogonal by Löwdin's method, and our own script averages over energy, so counts and shares are approximate.", "A shell's centre is the mean energy of the middle 80% of its filled states, over all its element's atoms, and its marks are the means around their 10% and 90% points. Its count includes its share of the bonds, so a formally empty shell has one too.", "In our tests against measurement (in arXiv:1505.05245 and arXiv:2007.11150), r²SCAN put the d states of Zn and Cd 1.6 to 3.2 eV too high.", "Energies are from the Fermi level, and states are counted down to −17 eV. A shell may have gaps between its marks, so its centre is a mean and needn't be a level. Weight in a distant band can pull a mark far out, and the centre too.", "Densities of states are of both spins, and are converged to about 5%, except beside narrow peaks and in dips. Those at the Fermi level are averaged over about 0.1 eV, so beside a steep edge they take in its tail.", "The d shell of Y is wide enough to take in part of the neighbours' states, so its weight in the filled states and at the Fermi level can be too high."], "caution": "Some of these results are doubtful; see the notes after them.", "values": {"filled_shells": {"Y 4d": {"electrons_per_atom": 3.1, "centre_eV": -2.11, "lower_mark_eV": -6.7, "upper_mark_eV": -0.3}, "Zn 3d": {"electrons_per_atom": 10.0, "centre_eV": -7.79, "lower_mark_eV": -8.5, "upper_mark_eV": -7.2}}, "states_at_the_fermi_level_per_eV_per_atom": 0.23, "mean_states_per_eV_per_atom_in_ranges_from_the_fermi_level": {"−1.5 to 0 eV": 0.32, "−0.3 to 0 eV": 0.27, "0 to 0.3 eV": 0.19, "0 to 1.5 eV": 0.19}, "shares_at_the_fermi_level_percent": {"Y 4d": 34, "Zn 3d": 2, "the rest": 64}, "states_at_the_fermi_level_per_eV_per_atom_of_its_element": {"Y 4d": 0.75, "Zn 3d": 0.006}}, "structure": {"cell": {"a": 8.859, "c": 8.637}, "sites": [["Y", "2b", 0, 0, 0.25], ["Y", "2c", "1/3", "2/3", 0.25], ["Zn", "4f", "1/3", "2/3", 0.6016], ["Zn", "6g", 0.5, 0, 0], ["Zn", "12j", 0.369, 0.0397, 0.25], ["Zn", "12k", 0.1623, 0.3246, 0.0197]], "relaxed_in": "r²SCAN", "starting_structure": "a calculated one from the Materials Project"}, "ground_state": {"method": "r²SCAN", "program": "our DFT code", "energy_above_hull_meV_per_atom": 0, "magnetic_order": "none"}, "notes_on_the_results": {"notes": ["Within 1.5 eV of the Fermi level the density of states, per eV and atom and averaged over about 0.1 eV, is highest (0.41) at −1.15 eV. Within 1.5 eV of the Fermi level it is lowest (0.15) at +0.70 eV.", "The rest of the states lies in shells that aren't named, such as most elements' outer s, or in no orbital, as between the atoms. At the Fermi level it is so large that the named shells are a poor description. Most metals' empty p shells aren't projected on, so their neighbours' counts and shares take in part of that weight."]}, "run_times": {"this_property": ["Our DFT code, r²SCAN single point with density of states (38 atoms, 100 k-points, 648-point k-mesh for the density of states): 3.4 min on 16 vCPUs (Intel Xeon)."]}}